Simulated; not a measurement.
{"subject": "A step of wet etching: the Ge–S bond of GeH₂(OH)–SGeH₃, attacked in water by HBr, with 3 further water molecules", "context": "The cluster is a free molecule that stands for one site of GeS₂, with no lattice to hold it. The etchant is met in hydrobromic acid. Clusters and etchants are crossed systematically, so this needn't be a workable etch, and one step's rate isn't a film's etch rate.", "cluster_smiles": "[OH][GeH2:1][S:2][GeH3]", "etchant_smiles": "[BrH:3]", "numbered_atoms": "1 is the centre, 2 leaves it, and 3 or an atom like it attacks. Protons on N, O, S and halogens are free to move, so the names are of the starting forms.", "total_charge": 0, "method": {"search": "A learned potential (OrbMol-v2), with a correction for the solvent that we fitted to DFT, searched at random for the complexes, intermediates and saddles, with protons passing directly or by way of the other molecules. It kept only paths on which the named etchant breaks the named bond, though a water may bind the centre too, and which leave the cluster's other bonds whole. So an attack by another of the molecules, on another bond or on a capping group may be faster. Most of that search ran on a quicker network that we taught to copy the potential, which then refined the lowest. All structures are closed shells, so no path by way of radicals, or of the solid's own electrons and holes, was searched.", "structures_and_vibrations": "B3LYP-D4 in PySCF, in a C-PCM continuum of water with SMD's radii (but at least 2 Å for metals), then converged the lowest candidates, followed each saddle downhill to both its ends by relaxations in short steps, and gave the vibrations, by differences of its forces. Its basis is def2-SVP on H to F, and def2-TZVP on heavier atoms without the main groups' f functions, with diffuse functions on N, chalcogens and halogens. Every structure, vibration and energy here is from DFT or beyond. ", "energies": "Final energies are single points by PySCF, in the def2-TZVPD basis with density fitting, in SMD's continuum of water at 25 °C, with SMD18's radii for Br and I and at least 2 Å for each metal. Elements past Kr have def2's scalar-relativistic core potentials, and there is no other relativity, no spin–orbit coupling and no counterpoise correction. The second continuum is C-PCM, with 1.2 times the van der Waals radii (1.32 Å for H, and at least 2.4 Å for metals) and no surface tensions. The values in a vacuum are on the same structures. There most ions with two or more negative charges don't bind their last electrons, which only the basis holds in. CCSD(T) is a composite estimate of its basis limit in a vacuum, with ωB97M-V's solvation energy added: Hartree–Fock in quadruple zeta, MP2's correlation extrapolated from triple and quadruple zeta (both by PySCF), and Psi4's DLPNO-CCSD(T) less its local MP2 in triple zeta, with its normal cut-offs, but for a tight one on pairs and looser ones on triples. The bases are jun-cc-pV(n+d)Z for H, B to F and Al to Cl, cc-pwCVnZ for the d block, and aug-cc-pwCVnZ less its highest diffuse shell for the heavier p block, with core potentials from Cu on. The d block's outer cores and the heavier p block's d shells are correlated, and other cores are frozen. On 14 small reactions of ours, the local approximation was 0.014 eV (0.6% of their mean size) from canonical CCSD(T) on average, and at most 0.04 eV (3%), and bound every complex a little too weakly.", "charges_and_bond_orders": "Charges, Wiberg's bond orders (both in intrinsic atomic orbitals) and frontier levels are ωB97M-V's in SMD. Atoms are numbered by their lines in that point's own structure, and angles are in degrees.", "free_energies": "A free energy adds to each method's energy the zero-point and thermal terms of a rigid rotor and harmonic oscillator, with Grimme's free-rotor entropy for soft modes, at 1 mol/L. Each state is the lowest arrangement that was found for it, with no symmetry number or entropy of conformers, so values are for one bond. Changes of conformer and of hydrogen bonds, the moves of protons away from an intermediate's centre or within the reactants' and products' complexes, and a metal's uptake of water are all taken to be fast.", "barriers_and_rates": "The barrier is the largest rise in free energy along the path, from the separate reactants, their complex, or any intermediate that is reached before that rise's top. B3LYP-D4, with estimated thermal terms, judges which minima off the path are so reached. But where such a minimum seemed deep enough to raise the barrier, and its way in lay within about 30 kJ/mol of that top, ωB97M-V at 25 °C settles it for all methods. Every method's barrier is along the path that is lowest by ωB97M-V, which needn't be its own lowest. Rates are Eyring's, with no tunnelling or recrossing. The continuum is that of pure water at 25 °C at every temperature, which is a rough stand-in for a hot or concentrated bath, and its own entropy is counted in the energy. Bringing molecules together costs a gas's entropy here, so a barrier from the separate reactants probably grows too fast with temperature, by roughly 15 kJ/mol in 100 K, and these rates give no reliable activation energy."}, "known_errors": "These calculations missed their check against measurements, in every method. On 31 measured rates of molecules in water, ωB97M-V's barriers are 13 kJ/mol (17%) off on average, which is over a hundredfold in rate. It orders 49 of 53 clearly different pairs of molecules' rates rightly, but its differences are about as far off as the measured ones are large. Against 19 etch rates of Si, Ge and their compounds, each taken as one site's barrier, it's 27 kJ/mol (30%) off, and orders only 16 of 21 clear pairs rightly, so it doesn't predict selectivities. Its 22 activation energies are 30 kJ/mol (51%) too low on average. No molecule tested an oxidation, fluoride's attack on Si, or any bond of Si or Ge but Si–O, and nothing tested HfO₂, ZrO₂, a low-k film or any III–V compound but AlN. In our own tests, three new searches in place of the one, with an earlier and less thorough way of following them up, moved 102 barriers by 4 kJ/mol (6%) on average, 13 of them by over 10, and by at most 26. Converging and vibrating the structures again in a triple-zeta basis on every atom moved 21 smaller cases' barriers by 1.2 kJ/mol (1.4%) on average, and by at most 4. The forces leave out the grid's response. Adding it, on a finer grid, moved 34 structures' free energies by 0.3 kJ/mol on average (0.4% of a typical barrier), and by at most 3.", "separate_reactants": {"about": "The zero of every level is the cluster alone at 1 mol/L, and the etchant together with its waters at 1 mol/L, each in the continuum. That leaves out the coming together of Br⁻ and H₃O⁺ from a dilute bath, whose free energy is +25 kJ/mol by ωB97M-V at 1 mol/L, from three waters round each.", "cluster": {"centre": "Ge2", "centre's_charge": 0.9, "centre's_neighbours": [{"atoms": "Ge2–S3", "group": "S(Ge), which leaves", "length_ang": 2.24, "bond_order": 0.96, "charge": -0.49, "hydrogen_bonds_accepted": 0}, {"atoms": "Ge2–O1", "group": "OH", "length_ang": 1.819, "bond_order": 0.74, "charge": -0.89, "hydrogen_bonds_accepted": 0, "angle_from_the_leaving_atom": 110}, {"atoms": "Ge2–H6", "group": "H", "length_ang": 1.531, "bond_order": 0.92, "charge": -0.09, "angle_from_the_leaving_atom": 111}, {"atoms": "Ge2–H7", "group": "H", "length_ang": 1.535, "bond_order": 0.92, "charge": -0.09, "angle_from_the_leaving_atom": 106}], "highest_filled_eV": -9.343, "lowest_empty_eV": 0.879}, "etchant_with_its_waters": {"molecules": "Br⁻ + H₃O⁺ + 2 H₂O", "highest_filled_eV": -9.061}}, "mechanism": "direct: no adduct of the new group was found to lie on the path", "lowest_path_found": [{"point": "the reactants' complex", "molecules": "Ge₂H₆SO + Br⁻ + H₃O⁺ + 2 H₂O", "free_energy_at_25_C_kJ_per_mol": {"ωB97M-V": 12.4, "PBE0-D3(BJ)": 6.9, "r²SCAN-D4": 10.6, "LC-ωPBE-D3(BJ)": 10.1, "ωB97M-V in C-PCM": 9.1}, "energy_without_thermal_terms_by_ωB97M-V_kJ_per_mol": -43.4, "centre": "Ge2", "centre's_charge": 0.9, "centre's_neighbours": [{"atoms": "Ge2–S3", "group": "S(Ge), which leaves", "length_ang": 2.248, "bond_order": 0.94, "charge": -0.47, "hydrogen_bonds_accepted": 1}, {"atoms": "Ge2–O1", "group": "OH", "length_ang": 1.826, "bond_order": 0.71, "charge": -0.82, "hydrogen_bonds_accepted": 1, "angle_from_the_leaving_atom": 110}, {"atoms": "Ge2–H10", "group": "H", "length_ang": 1.532, "bond_order": 0.92, "charge": -0.09, "angle_from_the_leaving_atom": 110}, {"atoms": "Ge2–H11", "group": "H", "length_ang": 1.529, "bond_order": 0.94, "charge": -0.07, "angle_from_the_leaving_atom": 107}], "imaginary_modes_counted_as_real_per_cm": ["7i"]}, {"point": "saddle 1", "what": "Between the two ends of its descents, Ge2–Br5 forms, Ge2–S3 breaks and H19 moves from O7 to S3.", "unstable_mode_per_cm": "981i", "that_mode_mostly_changes": ["O7–H19", "S3–H19"], "free_energy_at_25_C_kJ_per_mol": {"ωB97M-V": 73.6, "PBE0-D3(BJ)": 66.6, "r²SCAN-D4": 66.5, "LC-ωPBE-D3(BJ)": 72.4, "ωB97M-V in C-PCM": 75.6}, "energy_without_thermal_terms_by_ωB97M-V_kJ_per_mol": 34.2, "centre": "Ge2", "centre's_charge": 0.92, "centre's_neighbours": [{"atoms": "Ge2–S3", "group": "SH(Ge), which leaves", "length_ang": 3.129, "bond_order": 0.16, "charge": -0.61, "hydrogen_bonds_accepted": 0}, {"atoms": "Ge2–O1", "group": "OH", "length_ang": 1.811, "bond_order": 0.74, "charge": -0.82, "hydrogen_bonds_accepted": 1, "angle_from_the_leaving_atom": 87}, {"atoms": "Ge2–Br5", "group": "Br", "length_ang": 2.429, "bond_order": 0.76, "charge": -0.41, "hydrogen_bonds_accepted": 0, "angle_from_the_leaving_atom": 173}, {"atoms": "Ge2–H10", "group": "H", "length_ang": 1.521, "bond_order": 0.92, "charge": -0.07, "angle_from_the_leaving_atom": 76}, {"atoms": "Ge2–H11", "group": "H", "length_ang": 1.52, "bond_order": 0.92, "charge": -0.07, "angle_from_the_leaving_atom": 76}], "other_changing_bonds": [{"atoms": "S3–H19", "length_ang": 1.631, "bond_order": 0.52}, {"atoms": "O7–H19", "length_ang": 1.243, "bond_order": 0.39}]}, {"point": "the products' complex", "molecules": "GeH₃OBr + GeH₄S + 3 H₂O", "free_energy_at_25_C_kJ_per_mol": {"ωB97M-V": 34.1, "PBE0-D3(BJ)": 39.3, "r²SCAN-D4": 41.4, "LC-ωPBE-D3(BJ)": 34.4, "ωB97M-V in C-PCM": 35.8}, "energy_without_thermal_terms_by_ωB97M-V_kJ_per_mol": -12.9, "centre": "Ge2", "centre's_charge": 0.95, "centre's_neighbours": [{"atoms": "Ge2–S3", "group": "SH(Ge), which leaves", "length_ang": 4.471, "bond_order": 0, "charge": -0.35, "hydrogen_bonds_accepted": 1}, {"atoms": "Ge2–O1", "group": "OH", "length_ang": 1.79, "bond_order": 0.79, "charge": -0.85, "hydrogen_bonds_accepted": 1}, {"atoms": "Ge2–Br5", "group": "Br", "length_ang": 2.378, "bond_order": 0.84, "charge": -0.34, "hydrogen_bonds_accepted": 0}, {"atoms": "Ge2–H10", "group": "H", "length_ang": 1.525, "bond_order": 0.93, "charge": -0.07}, {"atoms": "Ge2–H11", "group": "H", "length_ang": 1.529, "bond_order": 0.92, "charge": -0.08}]}], "barrier": {"at_25_C_kJ_per_mol": {"ωB97M-V": 73.6, "PBE0-D3(BJ)": 66.6, "r²SCAN-D4": 66.5, "LC-ωPBE-D3(BJ)": 72.4, "ωB97M-V in C-PCM": 75.6}, "range_over_the_methods_kJ_per_mol": 9.1, "that_range_as_percent_of_ωB97M-V's_barrier": 12, "by_ωB97M-V_it_runs": "from the separate reactants to saddle 1", "its_parts_by_ωB97M-V_kJ_per_mol": {"energy_in_a_vacuum": -36.2, "the_continuum": 70.4, "zero_point_energy": -8.6, "thermal_enthalpy": 4.9, "minus_T_times_entropy": 43.1}, "the_same_rise_by_the_structures'_B3LYP-D4_kJ_per_mol": 71.6}, "rates": [{"celsius": 25, "barrier_by_ωB97M-V_kJ_per_mol": 73.6, "log10_of_the_rate_per_second_with_1_mol_per_L_of_etchant_with_its_parts_together": {"ωB97M-V": -0.1, "PBE0-D3(BJ)": 1.1, "r²SCAN-D4": 1.1, "LC-ωPBE-D3(BJ)": 0.1, "ωB97M-V in C-PCM": -0.5}}, {"celsius": 80, "barrier_by_ωB97M-V_kJ_per_mol": 82.5, "log10_of_the_rate_per_second_with_1_mol_per_L_of_etchant_with_its_parts_together": {"ωB97M-V": 0.7, "PBE0-D3(BJ)": 1.7, "r²SCAN-D4": 1.7, "LC-ωPBE-D3(BJ)": 0.8, "ωB97M-V in C-PCM": 0.4}}], "other_minima": [{"point": "intermediate 1", "what": "an adduct", "molecules": "Ge₂H₉SO₂⁺ + Br⁻ + 2 H₂O", "free_energy_at_25_C_kJ_per_mol": {"ωB97M-V": 18.2, "PBE0-D3(BJ)": 22.7, "r²SCAN-D4": 26.1, "LC-ωPBE-D3(BJ)": 21.2, "ωB97M-V in C-PCM": 18.4}, "energy_without_thermal_terms_by_ωB97M-V_kJ_per_mol": -34.3, "centre": "Ge2", "centre's_charge": 0.86, "centre's_neighbours": [{"atoms": "Ge2–S3", "group": "S(Ge), which leaves", "length_ang": 2.227, "bond_order": 0.99, "charge": -0.46, "hydrogen_bonds_accepted": 0}, {"atoms": "Ge2–O1", "group": "OH₂", "length_ang": 1.966, "bond_order": 0.49, "charge": -0.7, "hydrogen_bonds_accepted": 0, "angle_from_the_leaving_atom": 101}, {"atoms": "Ge2–O8", "group": "OH₂", "length_ang": 2.488, "bond_order": 0.17, "charge": -0.73, "hydrogen_bonds_accepted": 0, "angle_from_the_leaving_atom": 90}, {"atoms": "Ge2–H10", "group": "H", "length_ang": 1.521, "bond_order": 0.93, "charge": -0.07, "angle_from_the_leaving_atom": 116}, {"atoms": "Ge2–H11", "group": "H", "length_ang": 1.52, "bond_order": 0.94, "charge": -0.05, "angle_from_the_leaving_atom": 114}], "imaginary_modes_counted_as_real_per_cm": ["76i"]}], "net_reaction": {"about": "That bond's reaction with the neutral reagent, between separate molecules in the continuum with no explicit water, each at 1 mol/L but for water, which is pure. Against eight measured equilibria, ωB97M-V's net reactions are 28 kJ/mol (109%) too favourable for the four in which HF replaces a borate's OH, and 6 (47%) off on average for the rest.", "smiles": "Br + [OH][GeH2][S][GeH3] >> [OH][GeH2][Br] + [SH][GeH3]", "free_energy_at_25_C_kJ_per_mol": {"ωB97M-V": -38.9, "PBE0-D3(BJ)": -36.8, "r²SCAN-D4": -37.7, "LC-ωPBE-D3(BJ)": -34.7, "CCSD(T)": -36.3, "ωB97M-V in C-PCM": -35.1}, "energy_without_thermal_terms_by_ωB97M-V_kJ_per_mol": -33.6}, "other_saddles_or_held_points": {"about": "These are the structures' own B3LYP-D4 energies, with no thermal terms, above the reactants' complex. None is on the paths above.", "list": [{"between": ["the reactants' complex", "intermediate 1"], "is_a_saddle": true, "energy_kJ_per_mol": 23.0, "changing_bonds_ang": ["Ge–O 3.31"]}, {"between": ["an adduct", "a side reaction's product"], "is_a_saddle": true, "energy_kJ_per_mol": 79.6, "changing_bonds_ang": ["Ge–S 3.22", "O–H 1.19", "O–H 1.22"]}, {"between": ["the reactants' complex", "an adduct"], "is_a_saddle": true, "energy_kJ_per_mol": 79.6, "changing_bonds_ang": ["Ge–O 2.34", "S–H 1.58", "O–H 1.30"]}, {"between": ["the products' complex", "intermediate 1"], "is_a_saddle": true, "energy_kJ_per_mol": 88.3, "changing_bonds_ang": ["Ge–S 3.17"]}, {"between": ["the reactants' complex", "a side reaction's product"], "is_a_saddle": true, "energy_kJ_per_mol": 95.5, "changing_bonds_ang": ["O–Ge 1.93", "Ge–S 2.44", "Ge–Br 2.56", "O–H 1.11", "O–H 1.34", "O–H 1.02"]}, {"between": ["the products' complex", "a side reaction's product"], "is_a_saddle": true, "energy_kJ_per_mol": 97.4, "changing_bonds_ang": ["Ge–S 3.00", "O–H 1.23", "O–H 1.19", "O–H 1.03", "O–H 1.59"]}]}, "starts_in_the_search": 10029, "series": ["GeH₂(OH) bound to a chalcogen, in which what changes is the group that leaves", "GeH₂(OH)–SGeH₃ with each etchant"], "structures_ang": {"the separate cluster": ["O 0.272 1.659 -1.453", "Ge -0.285 -0.071 -1.526", "S -1.399 -0.600 0.344", "Ge 0.287 -0.546 1.859", "H -0.475 2.279 -1.447", "H 1.030 -0.848 -1.632", "H -1.279 -0.241 -2.683", "H 1.460 -1.374 1.311", "H 0.705 0.913 2.102", "H -0.317 -1.172 3.124"], "the reactants' complex": ["O 0.005 0.540 1.773", "Ge -1.626 -0.252 1.992", "S -2.493 -0.800 -0.008", "Ge -0.888 -2.210 -0.799", "Br 2.623 -1.374 1.724", "O 2.715 0.582 -0.909", "O -1.316 1.685 -1.848", "O 0.667 1.973 -0.220", "H 0.759 -0.107 1.808", "H -1.386 -1.510 2.831", "H -2.530 0.831 2.580", "H 0.327 -1.371 -1.214", "H -1.559 -2.885 -2.003", "H -0.549 -3.206 0.318", "H -1.789 0.959 -1.387", "H 1.498 1.471 -0.556", "H 3.547 1.081 -0.910", "H 2.788 -0.044 -0.145", "H -1.069 1.316 -2.711", "H -0.070 1.884 -0.922", "H 0.348 1.436 0.604"], "saddle 1": ["O -1.717 -0.713 -1.103", "Ge -2.899 0.253 -0.127", "S -0.451 1.194 1.579", "Ge 0.187 -0.825 2.260", "Br -4.951 -0.299 -1.305", "O 3.336 -0.422 0.021", "O 1.485 1.437 -0.531", "O 0.054 0.682 -2.613", "H -1.255 -1.376 -0.563", "H -3.156 -0.332 1.253", "H -2.767 1.733 -0.445", "H -0.664 -1.233 3.479", "H -0.015 -1.871 1.137", "H 1.680 -0.826 2.658", "H 4.241 -0.076 0.081", "H 2.199 0.760 -0.352", "H 3.141 -0.759 0.911", "H 1.010 1.145 -1.370", "H 0.654 1.325 0.386", "H 0.496 0.077 -3.229", "H -0.609 0.127 -2.128"], "the products' complex": ["O -1.704 -0.300 1.417", "Ge -2.830 0.283 0.153", "S 0.641 2.675 -1.337", "Ge 1.739 0.930 -2.297", "Br -2.005 -0.524 -1.926", "O -0.266 -2.624 1.104", "O 2.073 -1.184 1.322", "O 0.571 1.110 1.629", "H 1.193 0.349 1.508", "H -4.164 -0.421 0.379", "H -2.791 1.808 0.046", "H 1.495 -0.335 -1.465", "H 1.219 0.773 -3.733", "H 3.209 1.369 -2.257", "H 1.288 -1.780 1.229", "H -0.597 2.213 -1.610", "H -0.877 -1.858 1.232", "H -0.434 -3.212 1.856", "H 2.483 -1.177 0.444", "H 0.646 1.629 0.803", "H -0.891 0.277 1.502"], "intermediate 1": ["O -0.079 -1.674 -0.498", "Ge -0.865 -0.017 -1.205", "S 0.513 1.510 -0.350", "Ge -0.788 2.285 1.342", "Br 3.457 -1.962 2.002", "O 2.408 -2.133 -1.100", "O 0.182 -1.725 2.089", "O -2.221 1.783 -2.259", "H 0.877 -1.853 -0.801", "H -2.205 -0.184 -0.503", "H -0.607 -0.333 -2.669", "H -2.091 2.833 0.738", "H -1.073 1.136 2.321", "H 0.062 3.389 1.984", "H 1.168 -1.760 2.167", "H 2.797 -1.404 -1.611", "H -0.042 -1.702 0.520", "H 2.823 -2.067 -0.204", "H -0.069 -0.858 2.447", "H -2.561 2.383 -1.574", "H -1.687 2.352 -2.837"]}, "run_times": ["search by a learned potential (OrbMol-v2) plus a model of solvation, 2 runs (11 to 21 atoms): 230 to 1,056 s each on 16 vCPUs (AMD EPYC).", "convergence of saddles, with the descents to their ends, by B3LYP-D4 in C-PCM water, in PySCF, 7 runs (21 atoms): 479 to 1,172 s each on 8 vCPUs (AMD EPYC, Intel Xeon).", "relaxation of the lowest candidates by B3LYP-D4 in C-PCM water, in PySCF, 4 runs (21 atoms): 220 to 415 s each on 8 vCPUs (AMD EPYC, Intel Xeon).", "vibrations by B3LYP-D4 in C-PCM water, in PySCF, 4 runs (21 atoms): 691 to 790 s each on 16 vCPUs (AMD EPYC, Intel Xeon).", "def2-TZVPD single points in PySCF, in four functionals in SMD water, and in ωB97M-V also in C-PCM and a vacuum, 10 runs (2 to 21 atoms): 16 to 740 s each on 4 vCPUs (AMD EPYC, Intel Xeon).", "search by a learned potential (OrbMol-v2) plus a model of solvation, 4 runs (2 to 10 atoms): 18 to 261 s each on 4 vCPUs (AMD EPYC).", "relaxation of the lowest candidates by B3LYP-D4 in C-PCM water, in PySCF, 5 runs (2 to 11 atoms): 16 to 200 s each on 4 vCPUs (AMD EPYC).", "vibrations by B3LYP-D4 in C-PCM water, in PySCF, 5 runs (2 to 11 atoms): 7 to 268 s each on 4 vCPUs (AMD EPYC, Intel Xeon)."]}